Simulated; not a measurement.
{"formula": "LaOS", "space_group": "Cmce", "property": "Bader charges", "method": {"name": "r²SCAN, with Bader's analysis of the density", "program": "our DFT code", "known_error": "In our tests on over 100 crystals, our DFT code's and VASP's mean charges of an element differed by 0.01 e in the median, and by about 0.3 e at most, in perchlorates, where our DFT code's match a calculation with all the electrons."}, "notes": ["A Bader charge is not an oxidation state: in a salt it's usually smaller, and in an alloy it also counts how the atoms share the space.", "Our own script averages the atoms' charges, and gives any maximum of the density on a bond between two like atoms of a non-metal or metalloid to those atoms.", "The remaining notes are on the crystal's structure and ground state.", "The gap in r²SCAN is typically 20 to 30% too narrow, by our tests."], "structure": {"cell": {"a": 13.27, "b": 5.95, "c": 5.945}, "sites": [["La", "8d", 0.1612, 0, 0], ["O", "8e", 0.25, 0.2442, 0.25], ["S", "8f", 0, 0.1247, 0.625]], "relaxed_in": "r²SCAN", "starting_structure": "a calculated one from the Materials Project"}, "values": {"mean_charges_e": {"La": 2.07, "O": -1.36, "S": -0.71}, "mean_basin_volumes_Å3": {"La": 19.4, "O": 14.8, "S": 24.4}}, "ground_state": {"method": "r²SCAN", "program": "our DFT code", "energy_above_hull_meV_per_atom": 0, "magnetic_order": "none"}, "notes_on_the_results": {"notes": ["The remaining notes are on the crystal's structure and ground state.", "The crystal's relaxation began in space group Pbcm with 24 atoms in the primitive cell, and ended within 0.03 Å of the higher symmetry of space group Cmce."]}, "run_times": {"this_property": ["Our DFT code, r²SCAN single point with Bader charges (12 atoms, 200 k-points): 19 s on 4 vCPUs (AMD EPYC)."]}}